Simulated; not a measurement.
{"formula": "Ca3Y3ScSe8", "space_group": "R-3m", "property": "electric field gradients and quadrupole couplings", "method": {"name": "r²SCAN+rVV10", "program": "dft", "known_error": "In our tests on 74 crystals, 83 quadrupole couplings of various elements lay typically 10% from the measured ones, and within 25% four times in five, though small ones can be far off."}, "notes": ["The gradients are for atoms at rest. Vzz is the tensor's principal value of largest size. A coupling is the size of eQVzz/h, for the isotope's tabulated quadrupole moment Q (Stone, IAEA, INDC(NDS)-0833, 2021). A site's number counts its element's sites in the structure's order."], "caution": "Some of these results are doubtful; see the notes after them.", "structure": {"cell": {"a": 8.091, "c": 20.277}, "sites": [["Ca", "9d", 0.5, 0, 0.5], ["Y", "9e", 0.5, 0, 0], ["Sc", "3a", 0, 0, 0], ["Se", "6c", 0, 0, 0.2512], ["Se", "18h", 0.1619, 0.8381, 0.0788]], "relaxed_in": "r²SCAN+rVV10", "starting_structure": "a calculated one from the Alexandria database"}, "values": {"sites": {"Ca": {"Vzz_1e21_V_per_m2": -0.4, "asymmetry": 0.47, "isotope": "43Ca", "quadrupole_coupling_size_MHz": 0.39, "highest_NQR_line_MHz": 0.082}, "Y": {"Vzz_1e21_V_per_m2": 1.14, "asymmetry": 0.52}, "Sc": {"Vzz_1e21_V_per_m2": -0.34, "asymmetry": 0.0, "Vzz_axis": "along c", "isotope": "45Sc", "quadrupole_coupling_size_MHz": 1.8, "highest_NQR_line_MHz": 0.386}, "Se1": {"Vzz_1e21_V_per_m2": 0.38, "asymmetry": 0.0}, "Se2": {"Vzz_1e21_V_per_m2": 0.35, "asymmetry": 0.07}}}, "ground_state": {"method": "r²SCAN+rVV10", "program": "dft", "energy_above_hull_meV_per_atom": 21, "magnetic_order": "none"}, "notes_on_the_results": {"notes": ["At Sc, a coarser mesh of k-points changes the gradient by 6%.", "At Ca, Y, Se1 and Se2, a coarser mesh of k-points may change the gradient by up to a quarter, or by 0.04 × 10²¹ V/m² where it is small.", "The remaining notes are on the crystal's structure and ground state.", "The ground state's Fermi level lies about 0.9 eV above a gap of about 1.6 eV, with 2 electrons between them for every 15 atoms."]}, "run_times": {"this_property": ["r²SCAN+rVV10 single point with electric field gradients, 2 runs (15 atoms): 10 s (6×6×6 k-mesh) and 19 s (8×8×8 k-mesh) on 16 vCPUs (AMD EPYC)."]}}